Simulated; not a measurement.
{"formula": "K2PaF7", "space_group": "C2/c", "property": "electronic permittivity and Born charges", "method": {"name": "HSE06 perturbation theory, with the ions held, on the structure from r²SCAN", "program": "dft", "known_error": "In our tests of HSE06 on 19 crystals without moments, the electronic permittivity was typically 2% from the measured one, and at worst 35% too low, but no tested crystal had Pa or a heavier actinide."}, "notes": ["The indices and the reflectance, at normal incidence, hold well below the gap and above the vibrations, and the polarisability is by Clausius and Mossotti's relation. A single permittivity is a mean over directions, and the single index and the reflectance follow from the mean electronic permittivity. The principal indices are listed lowest first, and the birefringence is their spread.", "Tensors have x along a and y in the plane of a and b, and a Born tensor is that of the atom at its site's listed position, with a row for each direction of the field. An element's sites are numbered in the structure's order.", "The structure's stability wasn't tested in HSE06.", "The values leave out spin–orbit coupling.", "The remaining notes are on the crystal's structure and ground state.", "Few compounds of Pa have been made, so a missing competing phase is likelier than usual.", "Where empty 5f levels set the gap, that in r²SCAN can be far narrower than a hybrid functional's, and we haven't tested it against measurement.", "With spin–orbit coupling a gap in r²SCAN is usually too narrow, so it needn't be nearer the real one than the gap without."], "structure": {"cell": {"a": 13.697, "b": 6.71, "c": 8.14, "beta": 125.32}, "sites": [["K", "8f", 0.1758, 0.008, 0.2479], ["Pa", "4e", 0, 0.5243, 0.25], ["F", "4e", 0, 0.8516, 0.25], ["F", "8f", 0.0766, 0.3647, 0.068], ["F", "8f", 0.1142, 0.2768, 0.4342], ["F", "8f", 0.1783, 0.3828, 0.8539]], "relaxed_in": "r²SCAN", "starting_structure": "a measured one from the Crystallography Open Database"}, "values": {"electronic_permittivity": 2.27, "refractive_index": 1.51, "principal_refractive_indices": [1.496, 1.504, 1.517], "birefringence": 0.021, "reflectance_below_the_gap": 0.041, "electronic_polarisability_Å3_per_formula_unit": 10.8, "electronic_permittivity_tensor": [[2.28, 0, -0.02], [0, 2.24, 0], [-0.02, 0, 2.29]], "born_charges_e": [{"site": "K", "mean": 1.25, "tensor": [[1.28, 0.07, 0.04], [0.02, 1.29, -0.01], [0.06, -0.03, 1.18]]}, {"site": "Pa", "mean": 5.88, "tensor": [[5.91, 0, -0.23], [0, 5.54, 0], [-0.31, 0, 6.19]]}, {"site": "F1", "mean": -1.16, "tensor": [[-0.81, 0, 0.03], [0, -1.99, 0], [0, 0, -0.69]]}, {"site": "F2", "mean": -1.27, "tensor": [[-1.13, 0.14, 0.61], [0.17, -0.81, 0.14], [0.6, 0.18, -1.86]]}, {"site": "F3", "mean": -1.17, "tensor": [[-0.86, 0.36, -0.18], [0.37, -1.47, 0.55], [-0.19, 0.58, -1.19]]}, {"site": "F4", "mean": -1.17, "tensor": [[-1.84, 0.34, -0.37], [0.35, -0.79, 0.12], [-0.32, 0.13, -0.87]]}]}, "ground_state": {"method": "r²SCAN", "program": "dft", "energy_above_hull_meV_per_atom": 0, "magnetic_order": "none"}, "run_times": {"this_property": ["HSE06 single point (20 atoms, 16 k-points): 80 s on 16 vCPUs (AMD EPYC).", "HSE06 DFPT permittivity and Born charges with their ground state (20 atoms, 16 k-points): 10 min on 16 vCPUs (AMD EPYC).", "Together these used 3.0 vCPU-hours."]}}